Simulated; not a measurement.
{"formula": "Na6MnF8", "space_group": "Fm-3m", "property": "effective masses", "method": {"name": "r²SCAN+U without spin–orbit coupling or phonons, as the bare bands' conductivity masses, averaged over each edge's carriers at 300 K", "program": "The DFT code and BoltzTraP2 26.3.1"}, "notes": ["The distance to the next band is the least at one k-point, among the states within 0.1 eV of the edge.", "A density-of-states mass is that of one band with both spins which would hold as many carriers.", "The moments are held in their order, which a real crystal may have lost at 300 K. Another order, even of nearly the same energy, can halve or double a heavy mass.", "These masses can depend strongly on the U, and with the same U two codes differed by a quarter in one of our tests. Real carriers in such a crystal may hop as small polarons, which are left out.", "The remaining notes are on the crystal's structure and ground state.", "In our tests on five chlorides and bromides, the gap in r²SCAN with a U was up to 1.5 eV too narrow. We have tested no fluoride, whose gap may be several eV too narrow.", "r²SCAN+U can choose the wrong magnetic order, or give one to a crystal that really has none."], "caution": "Some of these results are doubtful; see the notes after them.", "values": {"electron_mass_mₑ": 0.58, "electron_density_of_states_mass_mₑ": 0.36, "effective_density_of_conduction_states_at_300_K_per_cm3": 5.5e+18, "conduction_bottom_at": "Γ", "distance_to_the_next_conduction_band_of_its_spin_eV": 4.3, "distance_to_the_conduction_bottom_of_the_other_spin_eV": 0.27, "hole_mass_mₑ": 18, "hole_density_of_states_mass_mₑ": 19, "effective_density_of_valence_states_at_300_K_per_cm3": 2e+21, "valence_top_at": "X", "distance_to_the_next_valence_band_of_its_spin_eV": 0.0, "distance_to_the_valence_top_of_the_other_spin_eV": "over 3"}, "structure": {"cell": {"a": 9.233}, "sites": [["Na", "24d", 0, 0.25, 0.25], ["Mn", "4a", 0, 0, 0], ["F", "8c", 0.25, 0.25, 0.25], ["F", "24e", 0.2281, 0, 0]], "relaxed_in": "r²SCAN+U (U = 1.7 eV on Mn)", "starting_structure": "a calculated one, made by putting other elements into a structure from the Materials Project or the Crystallography Open Database and relaxing it with the learned potential PET-OMat"}, "ground_state": {"method": "r²SCAN+U", "program": "dft", "energy_above_hull_meV_per_atom": 11, "magnetic_order": "ferromagnetic", "kind_of_order_is_decided_in_this_method": false}, "notes_on_the_results": {"notes": ["The valence band comes within 0.02 eV of its top at Γ too.", "Holes, whose edge lies at X: 17.7 mₑ in all directions. Their band comes within 0.02 eV of that edge at Γ, where the gap counts as direct. Their density-of-states mass, that of one band with both spins which would hold as many carriers as all their valleys do, is 18.5 mₑ. At the edge's own wavevector, the next band of its spin lies 0.20 eV lower. Among the states within 0.1 eV of the edge, that vertical distance falls to zero. The other spin's edge lies about 3.32 eV lower.", "The remaining notes are on the crystal's structure and ground state.", "The magnetic order is undecided, since the lowest states are too close to rank with confidence.", "The gap depends on the order: in r²SCAN+U and on the same k-points, another state, with opposed spins and no net moment, has a gap that is 0.12 eV wider."], "on_the_method": {"known_error": "We have no test on magnets or on bands as narrow as its holes', whose masses depend strongly on the functional and the U, and whose real carriers often hop as small polarons."}}, "run_times": {"this_property": ["r²SCAN+U single point with band energies, 2 runs (15 atoms, 6×6×6 k-mesh, spin-polarised): 14 s (bands at 1 k-point) and 20 s (bands at 20 k-points) on 4 vCPUs (Intel Xeon).", "r²SCAN+U single point with band energies, 4 runs (15 atoms, 6×6×6 k-mesh, spin-polarised): from 6 s (bands at 66 k-points) to 61 s (bands at 320 k-points) on 16 vCPUs, summing to 97 s.", "BoltzTraP2, band interpolation and Boltzmann transport (15 atoms, 4 bands, 78 irreducible k-points): 3 s on 4 vCPUs (Intel Xeon).", "Together these used 28 vCPU-minutes."]}}